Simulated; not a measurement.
{"formula": "La4FeSb2S10", "space_group": "Pbcm", "property": "vacancy", "of": {"defect": "S vacancy", "site": ["S", "8e", 0.2088, 0.588, 0.605], "charge": 0}, "method": {"name": "r²SCAN supercell, relaxed in a fixed cell", "program": "dft", "known_error": "In 25 pure metals the vacancy's energy was 0.3 eV from the measured one on average and up to 1.1 eV off, and five vacancies other than O's in compounds with a gap were 0.2 to 1.1 eV too low; no alloy or metallic compound was checked, and of magnetic compounds only two oxides, whose O vacancies were 0.3 and 0.9 eV too high."}, "notes": ["It is in an antiferromagnetic supercell of 136 atoms that repeats every 15.4 Å.", "In the compound the chemical potential of S is at most its element's, and wherever it is lower, the vacancy costs less by as much.", "Only the neutral defect was calculated, though in a crystal with a gap a charged one may cost less.", "An element's sites are numbered in the order in which the structure lists them.", "The values leave out spin–orbit coupling.", "The remaining notes are on the crystal's structure and ground state.", "r²SCAN can choose the wrong magnetic order, or give one to a crystal that really has none."], "caution": "The crystal's structure or ground state is in some doubt; see the notes after the results.", "values": {"formation_energy_with_its_atom_put_in_its_element_eV": 1.9, "the_same_with_no_atom_moved_eV": 2.47, "element_as": "orthorhombic S₈ (space group Fddd)", "change_of_net_moment_muB": 0.0}, "structure": {"cell": {"a": 15.109, "b": 7.679, "c": 13.352}, "sites": [["La", "4c", 0.1245, 0.25, 0], ["La", "4c", 0.6256, 0.25, 0], ["La", "4d", 0.1907, 0.618, 0.25], ["La", "4d", 0.4376, 0.3773, 0.25], ["Fe", "4c", 0.3767, 0.25, 0], ["Sb", "4d", 0.0366, 0.9566, 0.25], ["Sb", "4d", 0.2841, 0.0455, 0.25], ["S", "4d", 0.1265, 0.2354, 0.25], ["S", "4d", 0.3739, 0.7598, 0.25], ["S", "8e", 0.0441, 0.5744, 0.1049], ["S", "8e", 0.2088, 0.588, 0.605], ["S", "8e", 0.2914, 0.0768, 0.6012], ["S", "8e", 0.4639, 0.0884, 0.1045]], "relaxed_in": "r²SCAN", "starting_structure": "a measured one from the Crystallography Open Database"}, "ground_state": {"method": "r²SCAN", "program": "dft", "energy_above_hull_meV_per_atom": 0, "magnetic_order": "antiferromagnetic"}, "notes_on_the_results": {"notes": ["Of the sites that DFT relaxed, the cheapest is S4.", "Relaxing moves the nearest atom, Sb, by 0.33 Å inwards.", "The crystal's gap in r²SCAN is 0.39 eV, and the vacancy leaves no level deep in it, and no free electrons or holes. Its filled levels lie in the valence band or near it, so any electrons that it frees lie that low, which doesn't rule out a deep donor.", "The vacancy is set against the supercell relaxed without it, which lies 0.17 eV under the undistorted crystal. A learned potential (PET-OMat) gave DFT its first guesses. It finds the crystal itself ready to distort, as DFT does, so it didn't look for other minima, and one may be lower. From the undistorted crystal, DFT reached the same energy. Also relaxed: S2 from the undistorted crystal, 0.01 eV higher (its largest move is Sb's 0.74 Å); S3, 0.09 eV higher (its largest move is Sb's 0.35 Å); S1 from the undistorted crystal, 0.14 eV higher (its largest move is Sb's 0.62 Å and its shortest new contact is Sb–Sb at 3.56 Å); S2 from its first guess, 0.68 eV higher; S1 from its first guess, 0.82 eV higher; S6 from its first guess, 1.26 eV higher; S6 from the undistorted crystal, 1.31 eV higher; S5, 1.66 eV higher.", "The remaining notes are on the crystal's structure and ground state.", "The ground state's band edges weren't searched for again with spin–orbit coupling, so its gap with that may be too wide.", "Without a U, the gap in r²SCAN of a compound with moments on an open d shell can be several times too narrow."]}, "run_times": {"this_property": ["The learned potential PET-OMat, relaxations of a supercell with a vacancy (135 atoms, 6 defect positions): 2.6 min on 16 vCPUs (AMD EPYC).", "r²SCAN relaxation in a fixed cell, 13 runs (4 k-points, spin-polarised): from 5.5 min (135 atoms, 10 steps) to 19 min (135 atoms, 16 steps) on 16 vCPUs (AMD EPYC), summing to 2.2 h.", "r²SCAN single point, 11 runs (spin-polarised): from 74 s (68 atoms, 8 k-points) to 13 min (135 atoms, 3×3×3 k-mesh) on 16 vCPUs (AMD EPYC), summing to 56 min.", "r²SCAN single point, 3 runs (3×3×3 k-mesh, spin-polarised): from 13 min to 17 min (both of those: 135 atoms) on 32 vCPUs (AMD EPYC), summing to 44 min.", "Together these used 74 vCPU-hours.", "Its runs, timed or not, include those on the perfect crystal, but not any shared ones behind its element's energy."]}}